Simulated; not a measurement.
{"formula": "ZnTeF6", "space_group": "R-3", "property": "infrared spectrum", "method": {"name": "r²SCAN, from the harmonic vibrations at Γ and the Born charges", "program": "dft", "known_error": "In our tests of r²SCAN on 200 measured infrared and Raman lines of 41 crystals, half of the frequencies were within 1.6% and nine in ten within 7%, soft ones worst, but no intensity was compared with a measurement."}, "notes": ["By symmetry, the optical modes are 3Ag + 3Eg, seen in Raman spectra alone; and 4Au + 4Eu, seen in infrared spectra alone.", "Only a few kinds of bond are examined in naming a mode's motion, so it may also stretch others.", "The lines are at their harmonic, transverse frequencies. Stability away from Γ wasn't calculated. Intensities are areas, averaged over directions and for a mole of the formula as it's written. A relative one has the largest as 100, and is null where symmetry forbids the line. Brackets give the direction of the field that is absorbed. Only the main shares of the kinetic energy are given.", "The values leave out spin–orbit coupling.", "The remaining notes are on the crystal's structure and ground state.", "The gap of a halide in r²SCAN is typically 25 to 35% too narrow, by our tests.", "With spin–orbit coupling a gap in r²SCAN is usually too narrow, so it needn't be nearer the real one than the gap without."], "structure": {"cell": {"a": 5.262, "c": 14.37}, "sites": [["Zn", "3a", 0, 0, 0], ["Te", "3b", 0, 0, 0.5], ["F", "18f", 0.0064, 0.3725, 0.749]], "relaxed_in": "r²SCAN", "starting_structure": "a calculated one, made by putting other elements into a structure from the Materials Project or the Crystallography Open Database and relaxing it with the learned potential PET-OMat"}, "values": {"infrared_active_lines": 8, "strongest_line_cm-1": 297, "its_intensity_km_per_mol": 1781, "total_intensity_km_per_mol": 3589, "highest_polar_longitudinal_frequency_cm-1": 533, "lines": [{"frequency_cm-1": 80, "symmetry": "Au (∥ c)", "relative_intensity": 2, "raman_active": false, "kinetic_energy": "F 82%"}, {"frequency_cm-1": 92, "symmetry": "Eu (⊥ c)", "relative_intensity": 0, "raman_active": false, "kinetic_energy": "F 93%"}, {"frequency_cm-1": 110, "symmetry": "Eg", "relative_intensity": null, "raman_active": true, "kinetic_energy": "F 100%"}, {"frequency_cm-1": 138, "symmetry": "Eu (⊥ c)", "relative_intensity": 12, "raman_active": false, "kinetic_energy": "F 48%, Zn 38%"}, {"frequency_cm-1": 151, "symmetry": "Au (∥ c)", "relative_intensity": 12, "raman_active": false, "kinetic_energy": "F 65%, Zn 34%"}, {"frequency_cm-1": 208, "symmetry": "Ag", "relative_intensity": null, "raman_active": true, "kinetic_energy": "F 100%"}, {"frequency_cm-1": 213, "symmetry": "Ag", "relative_intensity": null, "raman_active": true, "kinetic_energy": "F 100%"}, {"frequency_cm-1": 233, "symmetry": "Eg", "relative_intensity": null, "raman_active": true, "kinetic_energy": "F 100%"}, {"frequency_cm-1": 265, "symmetry": "Eu (⊥ c)", "relative_intensity": 18, "raman_active": false, "kinetic_energy": "F 59%, Zn 36%", "motion": "stretches Zn–F"}, {"frequency_cm-1": 286, "symmetry": "Au (∥ c)", "relative_intensity": 1, "raman_active": false, "kinetic_energy": "F 44%, Zn 39%, Te 17%", "motion": "stretches Zn–F"}, {"frequency_cm-1": 297, "symmetry": "Eu (⊥ c)", "relative_intensity": 100, "raman_active": false, "kinetic_energy": "F 63%, Te 34%", "motion": "stretches Te–F"}, {"frequency_cm-1": 313, "symmetry": "Au (∥ c)", "relative_intensity": 56, "raman_active": false, "kinetic_energy": "F 72%, Te 27%", "motion": "stretches Te–F"}, {"frequency_cm-1": 379, "symmetry": "Eg", "relative_intensity": null, "raman_active": true, "kinetic_energy": "F 100%", "motion": "stretches Te–F"}, {"frequency_cm-1": 560, "symmetry": "Ag", "relative_intensity": null, "raman_active": true, "kinetic_energy": "F 100%", "motion": "stretches Te–F and Zn–F"}]}, "ground_state": {"method": "r²SCAN", "program": "dft", "energy_above_hull_meV_per_atom": 103, "magnetic_order": "none"}, "notes_on_the_results": {"notes": ["The Born charges, as means over directions and each element's atoms, are 2.74 for Zn, 5.02 for Te and −1.29 for F. A line's dipole needn't follow from the mean Born charges, since their principal values run from −2.85 to −0.48 for F."]}, "run_times": {"this_property": ["r²SCAN DFPT Γ-point phonons, permittivity and Born charges with their ground state (8 atoms, 98 k-points, further k-points of its own for the field's response): 8 s on 16 vCPUs (AMD EPYC)."]}}